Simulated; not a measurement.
{"formula": "BaSrInSn", "space_group": "Amm2", "property": "Mössbauer parameters", "of": {"nucleus": "119Sn"}, "method": {"name": "r²SCAN", "program": "dft", "known_error": "In our tests its isomer shifts missed 27 measured ones by 0.12 mm/s on average, and its splittings were typically a quarter off, and too large for tin(II)."}, "notes": ["The parameters are for atoms at rest. Velocities are for the γ ray of 23.87 keV. The splitting has the sign of eQVzz, for the excited level's tabulated quadrupole moment Q of −132 mb (Stone, IAEA, INDC(NDS)-0833, 2021).", "The isomer shift is against CaSnO₃ or SnO₂, from the density at the nucleus by a straight line that is fitted to the measured shifts of 27 sites. How well it ranks similar crystals hasn't been tested.", "Spin–orbit coupling is left out, which can move the gradients at and beside In and Sn. In our tests it moved some heavy elements' by next to nothing, and Bi's in Bi₂Se₃ by over half."], "values": {"sites": {"Sn": {"isomer_shift_mm_per_s": 1.94, "quadrupole_splitting_mm_per_s": -0.74, "Vzz_1e21_V_per_m2": 8.32, "asymmetry": 0.66, "Vzz_axis": "along a"}}}, "structure": {"cell": {"a": 4.743, "b": 5.057, "c": 12.803}, "sites": [["Ba", "2a", 0, 0, 0], ["Sr", "2b", 0.5, 0, 0.2776], ["In", "2b", 0.5, 0, 0.5762], ["Sn", "2a", 0, 0, 0.7171]], "relaxed_in": "r²SCAN", "starting_structure": "a calculated one from the Alexandria database"}, "ground_state": {"method": "r²SCAN", "program": "dft", "energy_above_hull_meV_per_atom": 33, "magnetic_order": "none"}, "notes_on_the_results": {"notes": ["By Löwdin's projections, Sn's valence shell holds 1.34 s and 3.07 p electrons, of which the p orbital along the axis of Vzz holds 0.91 electrons, and the two across it 1.08 each on average. These counts move charge from anions to cations, so they compare only between sites with like neighbours, and to about 0.03 electron. In our tests an imbalance of under 0.2 electron followed the gradient poorly. In a few test crystals an s electron was worth about +3.6 mm/s of shift, and a p electron −0.4."]}, "run_times": {"this_property": ["r²SCAN single point with electric field gradients, 2 runs (4 atoms): 19 s (2,560 k-points) and 36 s (6,804 k-points) on 16 vCPUs (AMD EPYC).", "r²SCAN single point (4 atoms, 1,408 k-points): 52 s on 4 vCPUs (AMD EPYC).", "Together these used 18 vCPU-minutes."]}}